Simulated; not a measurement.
{"formula": "Co3AlO6", "space_group": "C2/m", "property": "electric field gradients and quadrupole couplings", "method": {"name": "r²SCAN+U (U = 2.3 eV on Co)", "program": "dft", "known_error": "In our tests on 74 crystals, none a known magnet or with a U, 83 quadrupole couplings lay typically 10% from the measured ones, but small ones can be far off, and in four salts with nearly degenerate d orbitals Fe's Mössbauer splittings were mostly 1.6 to 3 times too large."}, "notes": ["The gradients are for atoms at rest. Vzz is the tensor's principal value of largest size. A coupling is the size of eQVzz/h, for the isotope's tabulated quadrupole moment Q (Stone, IAEA, INDC(NDS)-0833, 2021). A site's number counts its element's sites in the structure's order.", "The remaining notes are on the crystal's structure and ground state.", "r²SCAN+U can choose the wrong magnetic order, or give one to a crystal that really has none."], "caution": "Some of these results are doubtful; see the notes after them.", "structure": {"cell": {"a": 9.801, "b": 5.733, "c": 13.833, "beta": 90.48}, "sites": [["Co", "4e", 0.25, 0.25, 0], ["Co", "4i", 0.0119, 0, 0.8805], ["Co", "4i", 0.3313, 0, 0.7922], ["Co", "4i", 0.3398, 0, 0.547], ["Co", "8j", 0.0848, 0.2489, 0.6656], ["Al", "4i", 0.1637, 0, 0.3371], ["Al", "4i", 0.3341, 0, 0.1665], ["O", "4i", -0.0019, 0, 0.2611], ["O", "4i", 0.1631, 0, 0.5972], ["O", "4i", 0.1799, 0, 0.0797], ["O", "4i", 0.317, 0, 0.9294], ["O", "4i", 0.3329, 0, 0.4071], ["O", "4i", 0.4811, 0, 0.2541], ["O", "8j", 0.0805, 0.238, 0.4048], ["O", "8j", 0.1003, 0.2645, 0.9126], ["O", "8j", 0.2446, 0.2829, 0.7458]], "relaxed_in": "r²SCAN+U (U = 2.3 eV on Co)", "starting_structure": "a calculated one from the Materials Project"}, "values": {"sites": {"Co1": {"Vzz_1e21_V_per_m2": 1.89, "asymmetry": 0.7, "isotope": "59Co", "quadrupole_coupling_size_MHz": 19.2, "highest_NQR_line_MHz": 3.9}, "Co2": {"Vzz_1e21_V_per_m2": -15.2, "asymmetry": 0.25, "isotope": "59Co", "quadrupole_coupling_size_MHz": 154, "highest_NQR_line_MHz": 32.8}, "Co3": {"Vzz_1e21_V_per_m2": 6.47, "asymmetry": 0.75, "isotope": "59Co", "quadrupole_coupling_size_MHz": 65.7, "highest_NQR_line_MHz": 13.2}, "Co4": {"Vzz_1e21_V_per_m2": -13.8, "asymmetry": 0.76, "isotope": "59Co", "quadrupole_coupling_size_MHz": 140, "highest_NQR_line_MHz": 28.1}, "Co5": {"Vzz_1e21_V_per_m2": -2.5, "asymmetry": 0.91, "isotope": "59Co", "quadrupole_coupling_size_MHz": 25.4, "highest_NQR_line_MHz": 4.96}, "Al1": {"Vzz_1e21_V_per_m2": 1.19, "asymmetry": 0.17, "Vzz_axis": "at 81° to its shortest bond (to O)", "isotope": "27Al", "quadrupole_coupling_size_MHz": 4.23, "highest_NQR_line_MHz": 1.26}, "Al2": {"Vzz_1e21_V_per_m2": 0.73, "asymmetry": 0.43, "Vzz_axis": "at 74° to its shortest bond (to O)", "isotope": "27Al", "quadrupole_coupling_size_MHz": 2.58, "highest_NQR_line_MHz": 0.749}, "O1": {"Vzz_1e21_V_per_m2": -4.6, "asymmetry": 0.1, "isotope": "17O", "quadrupole_coupling_size_MHz": 2.85, "highest_NQR_line_MHz": 0.852}, "O2": {"Vzz_1e21_V_per_m2": -5.71, "asymmetry": 0.13, "isotope": "17O", "quadrupole_coupling_size_MHz": 3.54, "highest_NQR_line_MHz": 1.06}, "O3": {"Vzz_1e21_V_per_m2": -4.71, "asymmetry": 0.1, "isotope": "17O", "quadrupole_coupling_size_MHz": 2.92, "highest_NQR_line_MHz": 0.873}, "O4": {"Vzz_1e21_V_per_m2": -3.12, "asymmetry": 0.03, "isotope": "17O", "quadrupole_coupling_size_MHz": 1.93, "highest_NQR_line_MHz": 0.58}, "O5": {"Vzz_1e21_V_per_m2": -4.17, "asymmetry": 0.02, "isotope": "17O", "quadrupole_coupling_size_MHz": 2.58, "highest_NQR_line_MHz": 0.775}, "O6": {"Vzz_1e21_V_per_m2": -5.0, "asymmetry": 0.05, "isotope": "17O", "quadrupole_coupling_size_MHz": 3.09, "highest_NQR_line_MHz": 0.928}, "O7": {"Vzz_1e21_V_per_m2": 5.38, "asymmetry": 0.47, "isotope": "17O", "quadrupole_coupling_size_MHz": 3.33, "highest_NQR_line_MHz": 0.961}, "O8": {"Vzz_1e21_V_per_m2": 5.41, "asymmetry": 0.51, "isotope": "17O", "quadrupole_coupling_size_MHz": 3.35, "highest_NQR_line_MHz": 0.961}, "O9": {"Vzz_1e21_V_per_m2": 4.85, "asymmetry": 0.55, "isotope": "17O", "quadrupole_coupling_size_MHz": 3.0, "highest_NQR_line_MHz": 0.855}}}, "ground_state": {"method": "r²SCAN+U", "program": "dft", "energy_above_hull_meV_per_atom": 109, "magnetic_order": "ferromagnetic"}, "notes_on_the_results": {"notes": ["By Löwdin's projections, Al1's p orbital along the axis of Vzz holds 0.44 electrons, and the two across it 0.45 each on average; Al2's p orbital along the axis of Vzz holds 0.44 electrons, and the two across it 0.45 each on average. These counts move charge from anions to cations, so they compare only between sites with like neighbours, and to about 0.03 electron. In our tests an imbalance of under 0.2 electron followed the gradient poorly.", "At Co1, Co2, Co3, Co4, Co5, O1, O2, O3, O4, O5, O6, O7, O8 and O9, a coarser mesh of k-points may change the gradient by up to a quarter, or by 0.04 × 10²¹ V/m² where it is small.", "The gradients are those of the magnetic state, whose order, uneven filling of the orbitals or slight distortion can give a site a gradient or an asymmetry that the structure's symmetry forbids. Where it makes a site's atoms differ, the largest is given. Vzz runs from −2.50 to +2.34 at Co5. An NQR line leaves out the hyperfine field of that order, which would split it.", "Where the asymmetry is near 1, Vzz's sign and axis say little.", "The remaining notes are on the crystal's structure and ground state.", "In its magnetic order, a distortion strains the crystal by up to 0.3% and shifts atoms by up to 0.03 Å, which is averaged out in the structure that is given.", "The electrons with a U may settle in several states, and this is the lowest that a search found in this cell.", "The crystal comes out as a metal with its U, which suits insulators: a U favours moments, and an order of charges or orbitals that would open a gap can be missed."]}, "run_times": {"this_property": ["r²SCAN+U single point with electric field gradients, 2 runs (40 atoms, spin-polarised): 10 min (168 k-points) and 25 min (270 k-points) on 16 vCPUs (Intel Xeon).", "r²SCAN+U single point (40 atoms, 252 k-points, spin-polarised): 27 min on 16 vCPUs (Intel Xeon).", "Together these used 17 vCPU-hours."]}}